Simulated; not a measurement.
{"formula": "BaRuIrP2", "space_group": "I-4m2", "property": "Bader charges", "method": {"name": "r²SCAN, with Bader's analysis of the density", "program": "our DFT code", "known_error": "In our tests on over 100 crystals, our DFT code's and VASP's mean charges of an element differed by 0.01 e in the median, and by about 0.3 e at most, in perchlorates, where our DFT code's match a calculation with all the electrons."}, "notes": ["A Bader charge is not an oxidation state: in a salt it's usually smaller, and in an alloy it also counts how the atoms share the space.", "Our own script averages the atoms' charges, and gives any maximum of the density on a bond between two like atoms of a non-metal or metalloid to those atoms.", "Electrons between the atoms, as in an electride, count as an atom's unless the density has a maximum there.", "The values leave out spin–orbit coupling."], "structure": {"cell": {"a": 3.996, "c": 12.544}, "sites": [["Ba", "2a", 0, 0, 0], ["Ru", "2c", 0, 0.5, 0.25], ["Ir", "2d", 0, 0.5, 0.75], ["P", "4e", 0, 0, 0.3457]], "relaxed_in": "r²SCAN", "starting_structure": "a calculated one from the Open Quantum Materials Database"}, "values": {"mean_charges_e": {"Ba": 1.35, "Ru": -0.02, "Ir": -0.49, "P": -0.42}, "mean_basin_volumes_Å3": {"Ba": 25.8, "Ru": 16.6, "Ir": 19.4, "P": 19.2}}, "ground_state": {"method": "r²SCAN", "program": "our DFT code", "energy_above_hull_meV_per_atom": 0, "magnetic_order": "none"}, "run_times": {"this_property": ["Our DFT code, r²SCAN single point with Bader charges (5 atoms, 972 k-points): 25 s on 4 vCPUs (AMD EPYC)."]}}